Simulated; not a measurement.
{"formula": "Cu3Ag", "space_group": "Pmmm", "property": "electric field gradients and quadrupole couplings", "method": {"name": "r²SCAN", "program": "dft", "known_error": "In our tests on 74 crystals, 83 quadrupole couplings of various elements lay typically 10% from the measured ones, and within 25% four times in five, though small ones can be far off."}, "notes": ["The gradients are for atoms at rest. Vzz is the tensor's principal value of largest size. A coupling is the size of eQVzz/h, for the isotope's tabulated quadrupole moment Q (Stone, IAEA, INDC(NDS)-0833, 2021). A site's number counts its element's sites in the structure's order."], "caution": "Some of these results are doubtful; see the notes after them.", "values": {"sites": {"Cu1": {"Vzz_1e21_V_per_m2": -0.53, "asymmetry": 0.6, "Vzz_axis": "along b", "isotope": "63Cu", "quadrupole_coupling_size_MHz": 2.83, "highest_NQR_line_MHz": 1.5}, "Cu2": {"Vzz_1e21_V_per_m2": 0.1, "asymmetry": 0.2, "Vzz_axis": "along a (towards a neighbouring Cu)", "isotope": "63Cu", "quadrupole_coupling_size_MHz": 0.526, "highest_NQR_line_MHz": 0.265}, "Ag": {"Vzz_1e21_V_per_m2": 2.15, "asymmetry": 0.12}}}, "structure": {"cell": {"a": 2.708, "b": 3.484, "c": 5.496}, "sites": [["Cu", "1a", 0, 0, 0], ["Cu", "2t", 0.5, 0.5, 0.2251], ["Ag", "1c", 0, 0, 0.5]], "relaxed_in": "r²SCAN", "starting_structure": "a calculated one from the Open Quantum Materials Database"}, "ground_state": {"method": "r²SCAN", "program": "dft", "energy_above_hull_meV_per_atom": 90, "magnetic_order": "none"}, "notes_on_the_results": {"notes": ["At Cu2, a coarser mesh of k-points changes the gradient by 20%.", "By Löwdin's projections, Cu1's d orbitals hold 9.81 electrons, and dxy + dx²−y² − (dxz + dyz)/2 − dz² is 0.00, with z along the axis of Vzz; Cu2's d orbitals hold 9.82 electrons, and dxy + dx²−y² − (dxz + dyz)/2 − dz² is 0.00, with z along the axis of Vzz. These counts move charge from anions to cations, so they compare only between sites with like neighbours, and to about 0.03 electron. A positive imbalance makes Vzz more positive, but uneven p orbitals, which aren't counted, often outweigh it.", "At Ag, a coarser mesh of k-points may change the gradient by up to a quarter, or by 0.04 × 10²¹ V/m² where it is small.", "The remaining notes are on the crystal's structure and ground state.", "Another structure of this formula, one from OQMD in space group P4/nmm, lies 32 meV per atom below the crystal."]}, "run_times": {"this_property": ["r²SCAN single point with electric field gradients, 2 runs (4 atoms): 18 s (7,480 k-points) and 28 s (19,320 k-points) on 16 vCPUs (AMD EPYC).", "r²SCAN single point (4 atoms, 4,032 k-points): 41 s on 4 vCPUs (AMD EPYC).", "Together these used 15 vCPU-minutes."]}}